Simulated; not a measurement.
{"fragment": "CH3OH", "formula": "CH4O", "face": "HfN(100)", "about": "Part of a network of reactions for the thermal atomic layer deposition of HfN on itself. The slab was cut from the crystal at rev-vdW-DF2's lattice (a = 4.529 Å), and is 6.9 Å thick, with its lowest 50% of atoms held and Hf and N outermost. In rev-vdW-DF2 it had the lowest surface energy of 6 endings with the film's own formula, of 6 low-index faces that aren't polar, each in its smallest cell. In rev-vdW-DF2's tests of this slab with Cl, CO and an adatom, a finer k-mesh than the energies' moved an energy of adsorption by up to 0.02 eV (1.1%), a wider cell (where the site was the same) by 0.01 eV (0.6%), and more held layers by 0.07 eV (3.0%), where the percentages are of those energies' mean size. Its low work function can bring the program's warning of density in the vacuum, but 7.5 Å more vacuum moved the energies of NH₃, NH₂ and Br by at most 0.001 eV (0.1% of their binding). Vibrations are taken on a rigid slab, so by the reduced mass the stretch of a bond to one of its N, other than H's, can be a quarter or more too low.", "method": "Plane-wave PAW DFT. rev-vdW-DF2 made the structures and vibrations, from starts that learned potentials proposed, and r²SCAN+rVV10, optB88-vdW and RPBE are single points on those structures. optB88-vdW is close kin to rev-vdW-DF2, so their agreement shows little, and RPBE has no dispersion, so it binds large fragments too weakly. A star marks what is adsorbed. Each fragment is alone in its cell on a clean face, where a film that grows is crowded and rough. Energies are electronic, with no zero-point energy unless they say so. The slab is Hf40N40, with its lowest 40 atoms held, in a cell of 1.03 nm² by 25 Å, with a dipole correction. Its k-mesh is 2×2 shifted for structures and 3×3 for energies, which are extrapolated from a Gaussian smearing of 0.2 eV. Each energy had a search for lower electronic states. rev-vdW-DF2's also tested for a magnet, and the other methods have spin only where it found one. Free molecules and solids were relaxed in rev-vdW-DF2 too, in cells and meshes of their own, and each method has one cutoff for them and the slab. Atoms count as bonded within 1.22 times the sum of their covalent radii plus 0.1 Å, and hollows of different stacking aren't told apart. Wavenumbers are with the slab held still, so by the reduced mass the stretch of a bond to one of its atoms is too low, by up to about half where that atom is much the lighter.", "search": "The learned potential PET-MAD relaxed 40 starts, which were made by docking it at random sites. It then tried 16 changes to the lowest. Another learned potential relaxed 96 more starts. DFT relaxed 5 of the proposed structures.", "known_errors": ["Against 9 binding energies of H, O and small molecules on Ru, Rh and Ir, derived from measurements, the mean absolute error was 0.33 eV (29% of the mean size) in rev-vdW-DF2, 0.49 (43%) in r²SCAN+rVV10, 0.33 (29%) in optB88-vdW and 0.29 (25%) in RPBE. In rev-vdW-DF2, all of them were too strong. RPBE's error is mostly that of NH₃ and two alkanes, which it binds too weakly or not at all. In rev-vdW-DF2, 7 differences between them of over 0.2 eV (0.61 on average) were 25% off, and 100% had the right sign. So rev-vdW-DF2 missed our pass mark (0.2 eV and 25%, with differences under 50% off and 85% right in sign). Trends between faces are barely tested. No measured case had a halogen, a precursor or a large ligand, or was on Mo or a compound.", "A random 75 early fragments were searched again, about three times as hard and from another seed. In rev-vdW-DF2 that found a state over 0.1 eV lower (3% of a mean formation energy) in 6 of them, by at most 0.8 eV. The larger ones among them had had about 50 to 65 starts on PET-MAD, where later ones have 112."], "adsorption_energy_eV": {"reaction": "CH3OH(g) → CH3OH*", "rev-vdW-DF2": -0.9, "r²SCAN+rVV10": -1.04, "optB88-vdW": -0.96, "RPBE": -0.3, "range": "0.74 eV, 93% of their mean size (0.14 eV without RPBE)", "signs": "agree"}, "formation_energy_eV": {"reaction": "CH4(g) + H2O(g) → CH3OH* + H2(g)", "rev-vdW-DF2": 0.28, "r²SCAN+rVV10": 0.24, "optB88-vdW": 0.19, "RPBE": 0.98, "range": "0.79 eV, 187% of their mean size (0.09 eV without RPBE)", "signs": "agree"}, "desorption": {"about": "Whole, by detailed balance with an ideal gas, assuming that every collision sticks with no barrier, on 15 sites a nm². It may react sooner. The adsorbate's atoms vibrate harmonically on a rigid slab, with imaginary modes and those under 50 cm⁻¹ raised to that, which understates the entropy of what is loosely bound.", "°C": [200, 300, 400], "rev-vdW-DF2_zero_point_change_on_adsorbing_eV": 0.05, "free_energy_of_adsorption_at_10_Pa_eV": {"rev-vdW-DF2": [0.29, 0.52, 0.75], "r²SCAN+rVV10": [0.15, 0.39, 0.62], "optB88-vdW": [0.22, 0.46, 0.69]}, "log10_rate_constant_per_s": {"rev-vdW-DF2": [7.2, 8.7, 9.7], "r²SCAN+rVV10": [5.8, 7.5, 8.7], "optB88-vdW": [6.5, 8.1, 9.2], "range": [1.4, 1.2, 1.0]}, "unbound_at_this_structure_or_too_weakly_bound_for_a_rate_in": ["RPBE"]}, "in_rev-vdW-DF2": {"bonded": "O to 1 Hf", "bonds_to_the_slab_Å": {"O5–Hf(s)": [2.33]}, "own_bonds_Å": {"C1–H2": 1.1, "C1–H3": 1.1, "C1–H4": 1.1, "C1–O5": 1.45, "O5–H6": 0.98}, "bader_charge_e": -0.08, "bader_charges_e": {"C1": 0.45, "H2": 0.01, "H3": 0.02, "H4": 0.03, "O5": -1.13, "H6": 0.54}, "work_function_eV": {"clean": 2.87, "with_it": 2.52}, "d_band_centre_of_the_bonded_atoms_when_clean_eV": 1.44, "largest_move_of_a_slab_atom_Å": 0.06, "wavenumbers_cm-1": "59 69 113 154 172 266 478 979 1044 1132 1301 1412 1436 1447 2929 3004 3041 3435", "structure_Å": "C1 0.00 0.00 3.14; H2 0.40 1.00 2.93; H3 -0.35 -0.07 4.18; H4 0.77 -0.76 2.96; O5 -1.08 -0.31 2.23; H6 -1.82 0.33 2.35; Hf(s) -0.86 -0.45 -0.08"}, "run_times": ["a search for a fragment's poses with the learned potential PET-MAD (86 atoms): 228 s on 16 vCPUs (Intel Xeon).", "relaxations with a learned potential, and not DFT (86 atoms): 16 s on one shared H100.", "rev-vdW-DF2 relaxation of a slab, 6 runs (80 to 86 atoms): 41 to 260 s each on 16 vCPUs (AMD EPYC, Intel Xeon).", "rev-vdW-DF2 single point on a slab, with a search for lower electronic states, 3 runs (80 to 86 atoms): 50 to 641 s each on 16 vCPUs (AMD EPYC, Intel Xeon).", "r²SCAN+rVV10 single point on a slab, with a search for lower electronic states, 2 runs (80 to 86 atoms): 185 to 499 s each on 16 vCPUs (AMD EPYC, Intel Xeon).", "optB88-vdW single point on a slab, with a search for lower electronic states, 2 runs (80 to 86 atoms): 68 to 169 s each on 16 vCPUs (AMD EPYC, Intel Xeon).", "RPBE single point on a slab, with a search for lower electronic states, 2 runs (80 to 86 atoms): 60 to 64 s each on 16 vCPUs (AMD EPYC).", "rev-vdW-DF2 force constants of an adsorbate by finite differences in the DFT code (86 atoms): 697 s on 16 vCPUs (AMD EPYC)."]}